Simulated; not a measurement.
{"formula": "Na2PbMgO4", "space_group": "P2/m", "property": "relaxed structure and formation energy", "method": {"name": "r²SCAN", "program": "dft", "known_error": "On oxides and halides in our tests, it missed measured formation enthalpies by 0.07 eV per atom and volumes by 1% on average. Its competing phases and elements may have used any of our builds. Put on one zero, their energies agreed within 0.13 meV per atom in nine of ten, but about one magnetic run in fifty ended in another state."}, "notes": ["A learned potential took the relaxation's first steps, and DFT finished it. No distortion of lower symmetry was looked for, except any that an order of spins or orbitals brings, so the crystal may be unstable against one.", "The values with spin–orbit coupling rest on a further run, with no atom moved. All the others leave it out. In our tests on four compounds of Pb, formation energies lay 0.12 eV per atom below measured enthalpies on average without the coupling, and 0.03 below with it.", "The hull is built from a list of measured and predicted phases of these elements, in the same method. Most of those were relaxed by a learned potential and then loosely by DFT, which in a few left the potential's cell as it was.", "Without spin–orbit coupling, which lowers free atoms of Tl, Pb, Bi and Po, the cohesive energy is too high.", "A label such as Na1 counts that element's sites, in the structure's order.", "The formation energy is relative to bcc Na, fcc Pb, hcp Mg and O₂ molecules.", "Our list of phases has no other structure of this formula, so none was compared.", "The gap in r²SCAN is typically 20 to 30% too narrow, by our tests."], "structure": {"cell": {"a": 5.468, "b": 3.243, "c": 5.713, "beta": 107.91}, "sites": [["Na", "1a", 0, 0, 0], ["Na", "1e", 0.5, 0.5, 0], ["Pb", "1f", 0, 0.5, 0.5], ["Mg", "1g", 0.5, 0, 0.5], ["O", "2m", 0.2472, 0, 0.7195], ["O", "2n", 0.2645, 0.5, 0.2939]], "relaxed_in": "r²SCAN", "before_relaxation": {"source": "a calculated one from the Alexandria database", "space_group": "P2/m", "cell": {"a": 5.541, "b": 3.292, "c": 5.811, "beta": 107.97}, "sites": [["Na", "1a", 0, 0, 0], ["Na", "1e", 0.5, 0.5, 0], ["Pb", "1f", 0, 0.5, 0.5], ["Mg", "1g", 0.5, 0, 0.5], ["O", "2m", 0.2478, 0, 0.7191], ["O", "2n", 0.2655, 0.5, 0.295]]}}, "values": {"formation_energy_eV_per_atom": -1.832, "energy_above_hull_meV_per_atom": 32, "cohesive_energy_eV_per_atom": 4.09, "band_gap_eV": 1.93, "gap_is_direct": false, "least_direct_gap_eV": 2.01, "density_g_per_cm3": 5.88, "volume_Å3_per_atom": 12.05, "magnetic_order": "none", "formation_energy_with_spin_orbit_eV_per_atom": -1.803, "band_gap_with_spin_orbit_eV": 1.94, "least_direct_gap_with_spin_orbit_eV": 2.01, "dimensions_of_bonding": 3, "is_polar": false, "nearest_neighbours_Å": {"Mg–O": 2.13, "Pb–O": 2.13, "Na–O": 2.39}, "neighbours": {"Na1": "6 O (2 at 2.39 and 4 at 2.46 Å) [NaO₆ octahedron, angles 83 to 97°]", "Na2": "6 O (4 at 2.40 and 2 at 2.41 Å) [NaO₆ octahedron, angles 82 to 98°]", "Pb": "6 O (2 at 2.13 and 4 at 2.23 Å) [PbO₆ octahedron, angles 85 to 95°]", "Mg": "6 O (2 at 2.13 and 4 at 2.18 Å) [MgO₆ octahedron, angles 84 to 96°]", "O1": "1 Mg at 2.13 Å, 2 Pb at 2.23 Å and 3 Na (1 at 2.39 and 2 at 2.40 Å)", "O2": "1 Pb at 2.13 Å, 2 Mg at 2.18 Å and 3 Na (1 at 2.41 and 2 at 2.46 Å)"}, "shortest_distances_of_other_pairs_Å": {"Na–Na": 3.18, "Pb–Mg": 3.18, "Pb–Pb": 3.24, "Mg–Mg": 3.24, "Na–Pb": 3.28, "Na–Mg": 3.28}, "lowest_mixture_of_other_formulas": [{"formula": "Na2PbO3", "space_group": "C2/c", "share_of_atoms": 0.75, "formation_energy_eV_per_atom": -1.494, "structure_is_from": "the Materials Project"}, {"formula": "MgO", "space_group": "Fm-3m", "share_of_atoms": 0.25, "formation_energy_eV_per_atom": -2.973, "structure_is_from": "the Materials Project"}], "energy_above_that_mixture_meV_per_atom": 32}, "notes_on_the_results": {"notes": ["Through its 6 O, Na1 shares edges with 6 Na, 4 Pb and 2 Mg, and corners with 6 Mg. Through its 6 O, Na2 shares edges with 6 Na, 2 Pb and 4 Mg, and corners with 6 Pb. Through its 6 O, Pb shares edges with 6 Na, 2 Pb and 4 Mg, and corners with 6 Na. Through its 6 O, Mg shares edges with 6 Na, 4 Pb and 2 Mg, and corners with 6 Na.", "No moments survive from a start with parallel spins.", "The band gap is indirect, from the zone-boundary point k = (0.5, 0.5, −0.5) to Γ. The least direct gap lies at Γ. Here k is in the reciprocal axes of the conventional cell."]}, "run_times": {"relaxation_and_ground_state": ["The learned potential PET-MAD, first guess at the structure, which DFT may not use (8 atoms): 12 s on 4 vCPUs (AMD EPYC).", "r²SCAN single point, 3 runs (8 atoms): from 8 s (54 k-points) to 14 s (384 k-points) on 4 vCPUs (Intel Xeon), summing to 33 s.", "r²SCAN relaxation (8 atoms, 96 k-points, 5 steps): 14 s on 4 vCPUs (Intel Xeon).", "r²SCAN single point with band energies, 2 runs (8 atoms, 96 k-points): 7 s (bands at 19 k-points) and 12 s (bands at 191 k-points) on 4 vCPUs (Intel Xeon).", "r²SCAN+SOC single point with band energies (8 atoms, 54 k-points, bands at 13 k-points): 7 s on 4 vCPUs (Intel Xeon).", "Together these used 5.7 vCPU-minutes."]}}